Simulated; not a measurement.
{"property": "hyperfine couplings of a paramagnetic defect, as ESR and ENDOR would see them", "host": "4H-SiC", "formula": "SiC", "defect": "Mn on a site of Si", "symbol": "Mn_Si", "charge": -1, "spin_S": "2", "lies_on": "the quasi-cubic site of Si", "method": "Every coupling is calculated by DFT, and not measured, in the plane-wave PAW program VASP 6.6.1 (a patched build), with the tensors as in Szász, Hornos, Marsman and Gali (Phys. Rev. B 88, 075202). Each is under its method's name: the screened hybrid HSE06; DD-PBE0, an unscreened hybrid with a share of 1/ε∞ = 0.151 of exact exchange (with ε∞ from r²SCAN in our DFT code); the meta-GGA r²SCAN; or the GGA PBEsol. With less exact exchange a trapped carrier tends to spread further. The cell has 160 sites, on r²SCAN's lattice from our DFT code, with the Γ point alone, a cutoff of 400 eV and the PAW files C, Mn_pv and Si_GW. The starting structure and the spin came from an earlier search over sites, shapes and spins, in r²SCAN and HSE06 in our DFT code. HSE06 relaxed it at that spin, aiming at forces under 0.05 eV/Å. Each method was then made self-consistent at that one structure and spin, from HSE06's orbitals. To show the one k-point's error, which is probably smaller in the hybrids, PBEsol was also run on a 2×2×2 Monkhorst–Pack mesh. The contact term includes VASP's perturbative term for the core's polarisation at C and Mn, which VASP finds with a GGA's potential in every method. It leaves out the frozen core's polarisation at Si. No zero-field splitting is given, since this method can't give one for spins on heavier atoms or on separate anions. The calculation is scalar-relativistic, with no spin–orbit coupling, and so has no g shift and no orbital term. It has no vibrations either. Nuclear spins, moments and abundances are from EasySpin's table, after Stone (IAEA INDC(NDS)-0658 and 0650).", "lab_check": "For transition-metal guests' own nuclei, the method missed its check against 28 measured couplings: HSE06's median error in a coupling's size was 39%, with 8 within 30%. DD-PBE0's was 39%, r²SCAN's 51% and PBEsol's 48%. Even the 16 d³ and d⁵ ions of V to Fe, which have little orbital moment, were all too small in size in HSE06, by 30 to 57%. The 5 d⁷ and d⁸ ions of Co, Ni and Cu, whose orbital term is left out, were all too large, by 15 to 216%. For nuclei other than transition-metal guests' own, the method passed its check against 73 measured couplings of 45 centres: HSE06's median error in a coupling's size was 7%, with 65 within 30%. DD-PBE0's was 7%, r²SCAN's 10% and PBEsol's 19%. HSE06's median error in 16 measured quadrupole couplings' sizes was 8%, and 58 of 71 centres had the point group of their source's model. Signs weren't checked, and many of the measured values were read from abstracts or from others' tables. Another 8 measured centres have no finished calculation.", "known_error": "In tests in HSE06 on a few centres, the largest coupling of the atom with the most spin changed by up to 7% in a cell twice as large (5 centres, in SiC, AlN, Si₃N₄ and HfO₂), by up to 3% with a higher cutoff and finer grids (9 centres), and by under 1% when relaxed further (10). In the first two of those tests, weaker couplings changed by up to 11% and 6%. All of those were at the Γ point. For five more centres in smaller cells of InGaZnO₄, In₂O₃ and ZnO, three of them at a mean-value point, the higher cutoff and finer grids changed none by over 4%. In narrower gaps the spin reaches further, and the errors are larger: for Se⁺ in Si, in PBEsol, 512 sites on a mesh changed the nearest Si's coupling by about 20%, and a weaker one by over a factor of two. Each PAW file was tested on a few small radicals or free ions, against all-electron X2C in PySCF in the same functional, with the coupling's operator by our own code. Each isotope below has VASP's error in a for the worst test with s-like spin, and for the worst with pure p or d spin, whose a comes from polarisation alone, where there was such a test. Those errors are percentages of the all-electron HSE06 value, and a positive one lies on the side away from zero. With p or d spin, much of r²SCAN's and PBEsol's difference from HSE06 in a is this error in the core's treatment, so b and the atoms' spins compare the functionals more fairly. The field gradients weren't tested in that way. Quadrupole couplings of B, Zn, Ga, Ge and In may be somewhat off. Searching 47 defects again, with three times the random moves, found a state that was over 0.1 eV lower at 5 of their 154 stable charges (3%), all in oxides.", "definitions": "Couplings are for H = S·A·I, with the state's whole spin S, and include the sign of the isotope's magnetic moment. The isotropic part a is the contact term. The axial part b is half of the dipolar principal value of largest size, so an axial tensor has a + 2b along its axis and a − b across it. At g = 2, 28.0 MHz splits a line by 1 mT. Vzz is the electric field gradient's principal value of largest size, and η is |Vxx − Vyy|/|Vzz|. In the methods other than HSE06, b and Vzz are from the principal values whose axes lie nearest to HSE06's. An atom's spin is the net spin, in electrons, of all the space that is nearer to it than to any other atom, so a vacancy's is shared among its neighbours. The parts by angular momentum are those within its PAW sphere, which misses much of a diffuse orbital and can take in some of a neighbour's. Places are in Å from the defect's middle. They and the axes are in the Cartesian frame of the primitive cell below. A small v is a vacancy.", "notes": ["Spin lies in the d shell of Mn. Except in high-spin d⁵ and octahedral d³, the missing orbital term can change its couplings by up to a factor of three, or even their sign."], "structure_in_HSE06": {"in_words": "One Mn lies on a 4-fold site of Si, with 4 C at 2.01 to 2.04 Å.", "atoms_as_element_x_y_z_spin": ["Mn 0.00 0.00 0.00 3.85", "C -0.01 0.02 2.01 -0.14", "C -1.67 0.95 -0.60 -0.04", "C 1.69 0.96 -0.62 0.04", "C 0.00 -1.94 -0.64 0.04"]}, "spin_on_all_atoms_by_element": {"HSE06": {"C": -0.07, "Mn": 3.85, "Si": 0.21}, "DD-PBE0": {"C": 0.06, "Mn": 3.69, "Si": 0.25}, "r²SCAN": {"C": 0.1, "Mn": 3.64, "Si": 0.27}, "PBEsol": {"C": 0.29, "Mn": 3.37, "Si": 0.34}, "PBEsol on the mesh": {"C": 0.29, "Mn": 3.38, "Si": 0.34}}, "isotopes": {"⁵⁵Mn": {"I": "5/2", "γ/2π_MHz/T": 10.529, "Q_barn": 0.33, "natural_abundance_percent": 100.0, "tests_on_radicals": {"with pure d spin": {"all_electron_a_in_HSE06_MHz": -291, "VASP's_error_percent": {"HSE06": -9, "r²SCAN": 13, "PBEsol": 0}}}}, "¹³C": {"I": "1/2", "γ/2π_MHz/T": 10.708, "natural_abundance_percent": 1.07, "tests_on_radicals": {"with s-like spin": {"all_electron_a_in_HSE06_MHz": 288, "VASP's_error_percent": {"HSE06": 1, "r²SCAN": 9, "PBEsol": 5}}, "with pure p spin": {"all_electron_a_in_HSE06_MHz": 83.2, "VASP's_error_percent": {"HSE06": 5, "r²SCAN": 40, "PBEsol": 19}}, "VASP's_error_in_b_in_HSE06_percent": 3}}, "²⁹Si": {"I": "1/2", "γ/2π_MHz/T": -8.465, "natural_abundance_percent": 4.6832, "tests_on_radicals": {"with s-like spin": {"all_electron_a_in_HSE06_MHz": -416, "VASP's_error_percent": {"HSE06": 1, "r²SCAN": -5, "PBEsol": 2}}, "with pure p spin": {"all_electron_a_in_HSE06_MHz": -145, "VASP's_error_percent": {"HSE06": 3, "r²SCAN": -15, "PBEsol": 8}}, "VASP's_error_in_b_in_HSE06_percent": -1}}}, "about_the_shells": "No symmetry was imposed on the runs. The approximate point group has those of the crystal's operations that keep the nearby atoms within 0.07 Å (0.2 Å in a flexible network, if its bonds match), and the main spins and their couplings within 15%, in HSE06 or on a mesh if one was run. Spins and tensors are averaged over it, since the supercell and its k-point often have less symmetry than the defect. Where they split like nuclei by more than that, the group found is too low. A shell is the nuclei of one element that lie about as far from the defect's middle and whose principal values match within about 5% of the largest, by symmetry or by chance. Its values are their mean, and its place, neighbours and axis are those of one of them. Only the defect's own atoms, those with the most spin and the most strongly coupled are given, and none that lies nearly as close to the defect's image in the next cell. The values are for one frozen structure, whose spin can be gathered on fewer atoms than ESR finds. A real centre that hops or tunnels between like distortions shows their average, and one on another of the host's sites may differ.", "approximate_point_group": "Cs", "shells": [{"nucleus": "⁵⁵Mn", "count": 1, "role": "the defect's own and the one with the most spin in HSE06", "place_Å": "0.00 0.00 0.00", "neighbours": "4 C at 2.01 to 2.04 Å", "spin_on_each_atom": {"HSE06": 3.854, "DD-PBE0": 3.692, "r²SCAN": 3.639, "PBEsol": 3.369, "PBEsol on the mesh": 3.377}, "spin_in_its_sphere_in_HSE06": {"s": 0.029, "p": 0.059, "d": 3.631}, "isotropic_a_MHz": {"HSE06": -74.0, "DD-PBE0": -70.6, "r²SCAN": -39.7, "PBEsol": -62.5, "PBEsol on the mesh": -62.9}, "core's_part_of_a_in_HSE06_MHz": -233, "axial_b_MHz": {"PBEsol": -15.0, "PBEsol on the mesh": -20.6}, "principal_values_in_HSE06_MHz": [-115, -67.9, -39.2], "axis_of_b_in_HSE06": "0.13 -0.08 0.99", "quadrupole_coupling_eQVzz/h_MHz": {"HSE06": 91.2, "DD-PBE0": 85.0, "r²SCAN": 85.5, "PBEsol": 68.8, "PBEsol on the mesh": 87.2}, "η_in_HSE06": 0.4}, {"nucleus": "¹³C", "count": 1, "place_Å": "-0.01 0.02 2.01", "from_the_nearest_atom_with_the_most_spin_Å": 2.01, "neighbours": "3 Si at 1.85 to 1.87 Å and 1 Mn at 2.01 Å", "spin_on_each_atom": {"HSE06": -0.143, "DD-PBE0": -0.098, "r²SCAN": -0.094, "PBEsol": -0.027, "PBEsol on the mesh": -0.046}, "spin_in_its_sphere_in_HSE06": {"s": -0.014, "p": -0.1}, "isotropic_a_MHz": {"HSE06": -18.2, "DD-PBE0": -14.6, "r²SCAN": -14.2, "PBEsol": -10.2, "PBEsol on the mesh": -12.0}, "core's_part_of_a_in_HSE06_MHz": 4.71, "axial_b_MHz": {"HSE06": -3.01, "DD-PBE0": -2.22, "r²SCAN": -2.24, "PBEsol": -1.15, "PBEsol on the mesh": -1.51}, "principal_values_in_HSE06_MHz": [-24.2, -15.3, -15.1], "axis_of_b_in_HSE06": "0.15 -0.09 0.98"}, {"nucleus": "¹³C", "count": 1, "place_Å": "-1.67 0.95 -0.60", "from_the_nearest_atom_with_the_most_spin_Å": 2.01, "neighbours": "3 Si at 1.83 to 1.87 Å and 1 Mn at 2.01 Å", "spin_on_each_atom": {"HSE06": -0.042, "DD-PBE0": -0.019, "r²SCAN": -0.005, "PBEsol": 0.024, "PBEsol on the mesh": 0.042}, "spin_in_its_sphere_in_HSE06": {"s": -0.007, "p": -0.045}, "isotropic_a_MHz": {"HSE06": -10.5, "DD-PBE0": -9.04, "r²SCAN": -7.46, "PBEsol": -7.37, "PBEsol on the mesh": -6.05}, "core's_part_of_a_in_HSE06_MHz": 1.96, "axial_b_MHz": {"HSE06": -1.49, "DD-PBE0": -1.32, "r²SCAN": -1.3, "PBEsol": -1.11, "PBEsol on the mesh": -1.18}, "principal_values_in_HSE06_MHz": [-13.4, -9.59, -8.33], "axis_of_b_in_HSE06": "0.43 -0.25 0.87"}, {"nucleus": "²⁹Si", "count": 2, "place_Å": "0.00 1.79 2.56", "from_the_nearest_atom_with_the_most_spin_Å": 3.12, "neighbours": "4 C at 1.85 to 1.90 Å", "spin_on_each_atom": {"HSE06": 0.018, "DD-PBE0": 0.02, "r²SCAN": 0.021, "PBEsol": 0.027, "PBEsol on the mesh": 0.024}, "spin_in_its_sphere_in_HSE06": {"s": 0.004, "p": 0.007}, "isotropic_a_MHz": {"HSE06": -9.62, "DD-PBE0": -9.37, "r²SCAN": -10.2, "PBEsol": -9.36, "PBEsol on the mesh": -9.87}, "axial_b_MHz": {"HSE06": -0.71, "DD-PBE0": -0.69, "r²SCAN": -0.68, "PBEsol": -0.67, "PBEsol on the mesh": -0.69}, "principal_values_in_HSE06_MHz": [-11.0, -9.09, -8.73], "axis_of_b_in_HSE06": "0.01 0.83 0.56"}, {"nucleus": "²⁹Si", "count": 3, "place_Å": "1.54 -0.89 2.54", "from_the_nearest_atom_with_the_most_spin_Å": 3.1, "neighbours": "4 C at 1.87 to 1.91 Å", "spin_on_each_atom": {"HSE06": 0.017, "DD-PBE0": 0.019, "r²SCAN": 0.021, "PBEsol": 0.025, "PBEsol on the mesh": 0.027}, "spin_in_its_sphere_in_HSE06": {"s": 0.004, "p": 0.006, "d": 0.002}, "isotropic_a_MHz": {"HSE06": -8.9, "DD-PBE0": -9.08, "r²SCAN": -9.9, "PBEsol": -10.0, "PBEsol on the mesh": -9.88}, "axial_b_MHz": {"HSE06": -0.69, "DD-PBE0": -0.68, "r²SCAN": -0.67, "PBEsol": -0.67, "PBEsol on the mesh": -0.7}, "principal_values_in_HSE06_MHz": [-10.3, -8.37, -8.07], "axis_of_b_in_HSE06": "0.64 -0.37 0.68"}, {"nucleus": "²⁹Si", "count": 2, "place_Å": "-1.53 -2.68 0.02", "from_the_nearest_atom_with_the_most_spin_Å": 3.09, "neighbours": "4 C at 1.83 to 1.90 Å", "spin_on_each_atom": {"HSE06": 0.022, "DD-PBE0": 0.024, "r²SCAN": 0.025, "PBEsol": 0.03, "PBEsol on the mesh": 0.029}, "spin_in_its_sphere_in_HSE06": {"s": 0.004, "p": 0.004, "d": 0.004}, "isotropic_a_MHz": {"HSE06": -8.16, "DD-PBE0": -8.74, "r²SCAN": -9.45, "PBEsol": -10.4, "PBEsol on the mesh": -9.57}, "axial_b_MHz": {"HSE06": -0.64, "DD-PBE0": -0.64, "r²SCAN": -0.62, "PBEsol": -0.64, "PBEsol on the mesh": -0.66}, "principal_values_in_HSE06_MHz": [-9.44, -7.74, -7.29], "axis_of_b_in_HSE06": "0.69 0.69 -0.23"}, {"nucleus": "²⁹Si", "count": 1, "place_Å": "-1.55 0.89 -2.47", "from_the_nearest_atom_with_the_most_spin_Å": 3.05, "neighbours": "4 C at 1.87 to 1.90 Å", "spin_on_each_atom": {"HSE06": 0.004, "DD-PBE0": 0.005, "r²SCAN": 0.006, "PBEsol": 0.009, "PBEsol on the mesh": 0.009}, "spin_in_its_sphere_in_HSE06": {"s": 0.003, "p": 0.003, "d": -0.001}, "isotropic_a_MHz": {"HSE06": -5.85, "DD-PBE0": -6.21, "r²SCAN": -6.72, "PBEsol": -7.21, "PBEsol on the mesh": -6.32}, "axial_b_MHz": {"HSE06": -0.79, "DD-PBE0": -0.79, "r²SCAN": -0.79, "PBEsol": -0.8, "PBEsol on the mesh": -0.74}, "principal_values_in_HSE06_MHz": [-7.43, -5.19, -4.93], "axis_of_b_in_HSE06": "0.49 -0.29 0.82"}, {"nucleus": "²⁹Si", "count": 2, "place_Å": "1.53 -2.68 0.02", "from_the_nearest_atom_with_the_most_spin_Å": 3.09, "neighbours": "4 C at 1.83 to 1.90 Å", "spin_on_each_atom": {"HSE06": 0.019, "DD-PBE0": 0.021, "r²SCAN": 0.021, "PBEsol": 0.025, "PBEsol on the mesh": 0.028}, "spin_in_its_sphere_in_HSE06": {"s": 0.003, "p": 0.003, "d": 0.004}, "isotropic_a_MHz": {"HSE06": -5.83, "DD-PBE0": -6.18, "r²SCAN": -6.8, "PBEsol": -7.49, "PBEsol on the mesh": -8.26}, "axial_b_MHz": {"HSE06": -0.56, "DD-PBE0": -0.56, "r²SCAN": -0.56, "PBEsol": -0.56, "PBEsol on the mesh": -0.62}, "principal_values_in_HSE06_MHz": [-6.96, -5.44, -5.09], "axis_of_b_in_HSE06": "-0.67 0.71 -0.24"}], "agreement_between_methods": {"about": "Each is against HSE06. The overlap is 1 − Σ|s − s′|/Σ(|s| + |s′|) over all atoms, and is 1 where their spins are the same. The counts and the mean are over the shells above that have a principal value of 5 MHz or more in HSE06, and the mean is of the changes' sizes, in the principal value whose axis lies nearest to that of HSE06's largest.", "DD-PBE0": {"overlap_of_the_atoms'_spins": 0.96, "shells_with_the_same_sign_of_a": "8 of 8", "same_strongest_shell": true, "mean_change_in_the_largest_principal_value_percent": 7}, "r²SCAN": {"overlap_of_the_atoms'_spins": 0.95, "shells_with_the_same_sign_of_a": "8 of 8", "same_strongest_shell": true, "mean_change_in_the_largest_principal_value_percent": 17}, "PBEsol": {"overlap_of_the_atoms'_spins": 0.89, "shells_with_the_same_sign_of_a": "8 of 8", "same_strongest_shell": true, "mean_change_in_the_largest_principal_value_percent": 22}}, "host_crystal": {"space_group": "P6_3mc", "primitive_cell_Å": ["3.0779 0.0000 0.0000", "-1.5390 2.6655 0.0000", "0.0000 0.0000 10.0772"], "supercell_matrix": [[0, 4, 0], [2, -1, -1], [-5, -2, 0]], "nearest_image_Å": 12.3}, "run_times": ["a rough start in PBEsol or PBEsol+U, an HSE06 relaxation, and the couplings in HSE06 and then in the three other methods, and in PBEsol on a mesh, in VASP (160 atoms): 5,147 s on 16 vCPUs (AMD EPYC)."]}